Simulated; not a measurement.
{"formula": "TeSe2", "space_group": "Cmmm", "property": "band gap", "method": {"name": "HSE06, without phonons or spin–orbit coupling, but for the values that name the coupling", "program": "dft", "known_error": "In our tests HSE06 closed several narrow gaps, of up to 0.3 eV, and an optical one of 0.75 eV. A zero can also be false where the real crystal has a lower symmetry."}, "notes": ["The calculation keeps the crystal's symmetry, so it could miss a gap that needs orbitals or charges to order, or atoms to pair."], "values": {"band_gap_eV": 0.0, "band_gap_with_spin_orbit_eV": 0.0}, "structure": {"cell": {"a": 5.168, "b": 9.085, "c": 3.942}, "sites": [["Te", "2a", 0, 0, 0], ["Se", "4j", 0, 0.2196, 0.5]], "relaxed_in": "r²SCAN+rVV10", "starting_structure": "a calculated one from the Open Quantum Materials Database"}, "ground_state": {"method": "r²SCAN+rVV10", "program": "dft", "energy_above_hull_meV_per_atom": 97, "band_gap_eV": 0.0, "band_gap_with_spin_orbit_eV": 0.0, "magnetic_order": "none"}, "notes_on_the_results": {"notes": ["The valence and conduction bands overlap, by at least 0.20 eV.", "When HSE06 is made self-consistent with spin–orbit coupling, any gap is still under 0.05 eV.", "The remaining notes are on the crystal's structure and ground state.", "The crystal lies 97 meV per atom above another structure of this formula, one from the Materials Project in space group C2, whose strongest bonds, judged by their lengths, form chains."]}, "run_times": {"this_property": ["HSE06 single point with band energies (3 atoms, 189 k-points, bands at 13 k-points): 17 s on 16 vCPUs (AMD EPYC).", "HSE06+SOC single point with band energies (3 atoms, 189 k-points, bands at 3 k-points): 77 s on 16 vCPUs (AMD EPYC).", "Together these used 25 vCPU-minutes."]}}